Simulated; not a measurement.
{"formula": "MnFeCo2", "space_group": "Imm2", "property": "magnetic moments under pressure", "method": {"name": "r²SCAN, from cells of slightly less and more volume with the shape and atoms relaxed, at 0 K", "program": "dft", "known_error": "In our tests of r²SCAN on three strongly magnetic metals, the net moment's fall with pressure was within 12% of the measured one in two of them, but three times too small in YFe₂, and in 29 crystals whose d ln m/d ln V was 1 or more, another meta-GGA found no magnetic order in half, and typically differed by a factor of two in the rest."}, "notes": ["The remaining notes are on the crystal's structure and ground state.", "r²SCAN puts the magnetic metals Cr, Fe and Co too low in energy beside many of their compounds, so one that has been made can seem unstable, most of all where that element is among its competing phases.", "r²SCAN can give a metal moments that are too large, or that the real one lacks, and can choose the wrong order."], "caution": "The crystal's structure or ground state is in some doubt; see the notes after the results.", "values": {"log_moment_slope_with_log_volume": 0.43, "hydrostatic_bulk_modulus_GPa": 174}, "structure": {"cell": {"a": 2.864, "b": 4.021, "c": 8.185}, "sites": [["Mn", "2a", 0, 0, 0], ["Fe", "2b", 0, 0.5, 0.235], ["Co", "2a", 0, 0, 0.4927], ["Co", "2b", 0, 0.5, 0.7534]], "relaxed_in": "r²SCAN", "starting_structure": "a calculated one from the Alexandria database"}, "ground_state": {"method": "r²SCAN", "program": "dft", "energy_above_hull_meV_per_atom": 77, "magnetic_order": "ferromagnetic"}, "notes_on_the_results": {"notes": ["With 2% less and more volume (steps of 0.02 in ln V), and the shape and atoms relaxed, in the same magnetic order, the pressure changes by +3.69 and −3.27 GPa, which is a bulk modulus of 174 GPa. Each 1% of volume changes a by 0.32%, b by 0.32% and c by 0.37%.", "The integral of the spin density's size, which is 2.71 μB per atom, changes by −0.83% when squeezed and by +0.89% when stretched, so d ln m/d ln V is 0.43. The net moment changes by −0.061 and +0.072 μB per formula unit.", "The remaining notes are on the crystal's structure and ground state.", "The crystal's relaxation began in space group I-4m2 with 4 atoms in the primitive cell, and didn't keep that symmetry.", "Another structure of this formula, one from Alexandria in space group P4/mmm, lies 62 meV per atom below the crystal."]}, "run_times": {"this_property": ["r²SCAN relaxation in a fixed cell, 6 runs (8 atoms, 864 k-points, spin-polarised): from 24 s (2 steps) to 61 s (3 steps) on 16 vCPUs, summing to 3.3 min."]}}